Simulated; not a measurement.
{"formula": "LiAgV2O4F4", "space_group": "P2/c", "property": "Seebeck coefficient against doping and temperature", "of": {"carriers": "electrons"}, "method": {"name": "Boltzmann equation at a constant relaxation time, on HSE06's bands with spin–orbit coupling, as our own script fitted them to its levels and r²SCAN's", "program": "The DFT code and BoltzTraP2 26.3.1", "known_error": "In our only tests with gaps over 1 eV in r²SCAN, on three oxides and TiCoSb, whose gaps reach 2.2 eV, it fell short of all 14 measured coefficients, typically by a third. Our checks add no k-points between the lines that a note describes, so a value can occasionally be off by several times what they show, above all where many bands cross near an edge, as in a supercell."}, "notes": ["Each mass is that of one parabolic band with as many electrons and the same conductivity or Seebeck coefficient.", "While one sign of carrier conducts, the coefficient depends on how the relaxation time changes with energy, and not on its length. The second set of values has scattering in proportion to the density of states, which in doped crystals missed measurements by more, nearly always falling short, and sometimes had the wrong sign.", "Doping only moves the Fermi level in the static crystal's bands, which is crude at 10²¹ per cm³. Phonon drag and polarons are left out, and whether the crystal can be so doped or so heated isn't calculated.", "The remaining notes are on the crystal's structure and ground state.", "r²SCAN puts Cu's and Ag's filled d levels too high, so such a compound's gap is typically 0.8 to 1.5 eV too narrow, and can close."], "caution": "Some of these results are doubtful; see the notes after them.", "values": {"net_doping_per_cm3": [1e+18, 1e+19, 1e+20, 1e+21], "seebeck_coefficient_microvolt_per_K": {"300 K": [-831, -633, -434, -236], "600 K": [-856, -658, -459, -258], "900 K": [-865, -667, -468, -267]}, "seebeck_coefficient_with_scattering_by_density_of_states_microvolt_per_K": {"300 K": [-838, -639, -442, -249], "600 K": [-877, -678, -480, -280], "900 K": [-883, -685, -486, -285]}, "seebeck_coefficient_by_axis_microvolt_per_K": {"best conducting": {"300 K": [-847, -649, -450, -251], "600 K": [-862, -664, -465, -263], "900 K": [-868, -670, -471, -269]}, "second": {"300 K": [-812, -613, -415, -216], "600 K": [-847, -649, -450, -250], "900 K": [-861, -663, -464, -263]}, "third": {"300 K": [-759, -560, -362, -160], "600 K": [-807, -608, -410, -210], "900 K": [-836, -638, -440, -240]}}, "conductivity_over_relaxation_time_1e18_per_ohm_m_s": {"300 K": [0.0018, 0.018, 0.18, 1.7], "600 K": [0.0014, 0.014, 0.14, 1.4], "900 K": [0.0011, 0.011, 0.11, 1.1]}, "conductivity_over_relaxation_time_by_axis_1e18_per_ohm_m_s": {"best conducting": {"300 K": [0.0034, 0.034, 0.34, 3.4], "600 K": [0.003, 0.03, 0.3, 2.9], "900 K": [0.0024, 0.024, 0.24, 2.4]}, "second": {"300 K": [0.0016, 0.016, 0.16, 1.5], "600 K": [0.0011, 0.011, 0.11, 1.1], "900 K": [0.00089, 0.0089, 0.089, 0.86]}, "third": {"300 K": [0.00032, 0.0032, 0.031, 0.26], "600 K": [0.00015, 0.0015, 0.015, 0.14], "900 K": [0.0001, 0.001, 0.01, 0.095]}}, "fermi_level_above_the_conduction_band_bottom_eV": {"300 K": [-0.2, -0.14, -0.08, -0.01], "600 K": [-0.43, -0.32, -0.2, -0.07], "900 K": [-0.68, -0.5, -0.32, -0.14]}, "conductivity_mass_in_electron_masses": {"300 K": [16, 16, 16, 16], "600 K": [20, 20, 20, 20], "900 K": [25, 25, 25, 25]}, "seebeck_mass_in_electron_masses": {"300 K": [14, 14, 14, 13], "600 K": [8.3, 8.3, 8.2, 7.8], "900 K": [5.9, 5.9, 5.9, 5.6]}, "highest_power_factor_over_relaxation_time_1e10_W_per_m_K2_s": {"300 K": 9.5, "600 K": 9.1, "900 K": 7.9}, "doping_at_that_power_factor_per_cm3": {"300 K": 1e+21, "600 K": 1e+21, "900 K": 1e+21}, "seebeck_coefficient_at_that_power_factor_microvolt_per_K": {"300 K": -236, "600 K": -258, "900 K": -267}, "gap_of_these_bands_eV": 3.12}, "structure": {"cell": {"a": 9.859, "b": 5.718, "c": 4.856, "beta": 91.04}, "sites": [["Li", "2e", 0, 0.162, 0.25], ["Ag", "2f", 0.5, 0.1863, 0.25], ["V", "4g", 0.2477, 0.3312, 0.7483], ["O", "4g", 0.3255, 0.4057, 0.4394], ["O", "4g", 0.3514, 0.1404, 0.8755], ["F", "4g", 0.1147, 0.1408, 0.5987], ["F", "4g", 0.1237, 0.3753, 0.0502]], "relaxed_in": "r²SCAN", "starting_structure": "a measured one from the Crystallography Open Database"}, "ground_state": {"method": "r²SCAN", "program": "dft", "energy_above_hull_meV_per_atom": 0, "magnetic_order": "none"}, "notes_on_the_results": {"notes": ["The electrons are so heavy that they may hop rather than move in bands, which the calculation assumes.", "The bands are r²SCAN's, corrected by a fit to HSE06's own levels at 38 k-points. Near the edges the fit misses a point that is left out of it by about 2 meV, on average.", "The bands have a gap of 3.12 eV, against a gap of 1.96 eV in r²SCAN with spin–orbit coupling.", "Within 0.3 eV of their bottom, the conduction bands have minima at a point near k = (0.39, 0.5, −0.21) (2 valleys), at Γ (one valley, 0.03 eV higher), at a point near k = (0.03, 0.5, 0.25) (2 valleys, 0.04 eV higher), at a point near k = (0.31, 0.46, −0.42) (2 valleys, 0.16 eV higher) and further off at other points. Here k is in the reciprocal axes of the conventional cell. Valleys with a barrier of under 15 meV between them count as one. Where two bands cross, the interpolation can make the crossing look like a valley.", "The sums count the calculated bands' states within 1.2 eV of the band edges, with BoltzTraP2's limit on the Fermi function's argument (fd._FD_XMAX) set to 60. For the second set, our script finds the mean squared velocity at each energy in bins of 0.005 meV, on up to eight randomly shifted k-meshes.", "BoltzTraP2 interpolated the bands from 248 k-points that symmetry leaves distinct, and misses further points near the edges by about 1 meV. The crystal's lattice planes lie up to 9.9 Å apart, so each k-point near a band edge was put on a line of 12 across the zone, at right angles to those planes. As a check, the sums were repeated with lines of half as many, and with a Fourier series that is smoother from one line to the next, each time with other random shifts. That changes the given tables of Seebeck coefficients and conductivities by 1% or less, with a coefficient's size taken as at least 86 μV/K and at most 500.", "The values without an axis are for grains of all orientations side by side. In so low a symmetry the axes are the conductivity's principal ones, which are found anew at each doping and temperature. It can conduct under 5% as well along the third as it does at best, so the coefficient there is of little use.", "The highest power factor is sought among the dopings of 10¹⁷ to 10²¹ per cm³ that give the coefficient the carriers' own sign, and leave the Fermi level within 0.5 eV of the gap. At 300, 600 and 900 K it is still rising at one of those limits."]}, "run_times": {"this_property": ["r²SCAN+SOC single point with band energies, 4 runs (24 atoms, 36 k-points): from 29 s (bands at 8 k-points) to 47 s (bands at 60 k-points) on 16 vCPUs (Intel Xeon), summing to 2.5 min.", "Gaussian-process model of a hybrid's correction to the bands, 3 runs: 1 to 2 s each on 4 vCPUs (AMD EPYC), summing to 5 s.", "HSE06+SOC single point with band energies, 4 runs (24 atoms, 18 k-points, light settings): from 70 s (bands at 6 k-points) to 1.7 min (bands at 9 k-points) on 32 vCPUs (Intel Xeon), summing to 5.7 min.", "r²SCAN+SOC single point with band energies, 3 runs (24 atoms, 36 k-points): from 73 s (bands at 63 k-points) to 2.2 min (bands at 62 k-points) on 16 vCPUs (Intel Xeon), summing to 5.2 min.", "BoltzTraP2, band interpolation and Boltzmann transport, 3 runs (24 atoms, 18 bands): from 18 s to 23 s (both of those: 248 irreducible k-points) on 4 vCPUs, summing to 60 s.", "BoltzTraP2, band interpolation and search for valleys (24 atoms, 18 bands, 66 irreducible k-points): 2 s on 4 vCPUs (Intel Xeon).", "Together these used 5.2 vCPU-hours."]}}